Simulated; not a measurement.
{"fragment": "F", "formula": "F", "covered_by": "Al*, 16 in the cell, or 15.6 a nm²", "face": "IrAl(110)", "about": "Part of a network of reactions for the thermal atomic layer deposition of IrAl on itself. The slab was cut from the crystal at rev-vdW-DF2's lattice (a = 3.006 Å), and is 6.5 Å thick, with its lowest 50% of atoms held and Al and Ir outermost. In rev-vdW-DF2 it had the lowest surface energy, by only 1 to 3%, of 8 endings of 5 low-index faces that aren't polar, each in its smallest cell, at chemical potentials midway between those of the film's equilibria with its two neighbouring solids. In rev-vdW-DF2's tests of this slab with Cl, CO and an adatom, a finer k-mesh than the energies' moved an energy of adsorption by up to 0.04 eV (2.2%), a wider cell (where the site was the same) by 0.02 eV (1.0%), and more held layers by 0.08 eV (4.1%), where the percentages are of those energies' mean size.", "method": "Plane-wave PAW DFT in our DFT code. rev-vdW-DF2 made the structures and vibrations, from starts that learned potentials proposed, and r²SCAN+rVV10, optB88-vdW and RPBE are single points on those structures. optB88-vdW is close kin to rev-vdW-DF2, so their agreement shows little. RPBE has no dispersion, so it binds large fragments too weakly, to the slab and to each other. A star marks what is adsorbed. Energies are electronic, with no zero-point energy unless they say so. PET-MAD ran with D3 dispersion. The slab is Al32Ir32, with its lowest 32 atoms held, in a cell of 1.02 nm² by 25 Å, with a dipole correction. Its k-mesh is 2×2 shifted for structures and 3×3 for energies, which are extrapolated from a Gaussian smearing of 0.2 eV. Each energy had a search for lower electronic states. rev-vdW-DF2's also tested for a magnet, and the other methods have spin only where it found one. In a bond or a structure the slab's atoms are marked (s) and the layer's (l), and z is from the slab's highest atom under the layer alone. Atoms count as bonded within 1.22 times the sum of their covalent radii plus 0.1 Å, and hollows of different stacking aren't told apart. Wavenumbers are with the slab held still, so by the reduced mass the stretch of a bond to one of its atoms is too low, by up to about half where that atom is much the lighter. The layer is held still too, so the stretch of a heavy atom's bond to one of its light atoms can be several times too low. The layer serves as the surface. Its atoms stay near their places in the lowest arrangement found in which all touch the slab, and none of the slab's moves by over about 1.8 Å. Each energy is taken against that layer alone. Whatever the equation names is added to the whole layer. Whether such a layer would form, or last at a process's temperature, isn't tested here.", "the_layer_alone_in_rev-vdW-DF2": {"copies_by_their_bonds": {"Al to 1 Al and 2 Ir": 8, "Al to 2 Al and 1 Ir": 8}, "contacts_of_bonding_length_between_copies": {"Al–Al": 48}}, "known_errors": ["Against 9 binding energies of H, O and small molecules on Ru, Rh and Ir, derived from measurements, the mean absolute error was 0.33 eV (29% of the mean size) in rev-vdW-DF2, 0.49 (43%) in r²SCAN+rVV10, 0.33 (29%) in optB88-vdW and 0.29 (25%) in RPBE. In rev-vdW-DF2, all of them were too strong. RPBE's error is mostly that of NH₃ and two alkanes, which it binds too weakly or not at all. In rev-vdW-DF2, 7 differences between them of over 0.2 eV (0.61 on average) were 25% off, and 100% had the right sign. So rev-vdW-DF2 missed our pass mark (0.2 eV and 25%, with differences under 50% off and 85% right in sign). Trends between faces are barely tested. No measured case had a halogen, a precursor or a large ligand, or was on Mo or a compound.", "That check is of clean faces. Among spectators only two values were checked, water's binding among O on Ru and CO's barrier to burning among O on Rh (with 0.44 of a layer, against the measured 0.5), and the mean absolute error was 0.18 eV (20% of the mean size) in rev-vdW-DF2, 0.33 (37%) in r²SCAN+rVV10, 0.18 (21%) in optB88-vdW and 0.27 (30%) in RPBE. These are too few for a pass.", "A lower arrangement may exist. A fragment that is no step's reactant has seldom had such a start.", "Of 161 random states and tops on covered faces, a search twice as long from another seed found one lower by over 0.1 eV for 29 (18%), by 1.12 eV at most, and only a higher one for 25. It found one for 1 of the 2 that had none.", "In 14 random cases with no spin in the narrower cells, VASP's r²SCAN+rVV10 gave the saddles' heights over their two ends within 0.008 eV of this program's on average (1.0% of their mean size), and 0.04 eV at worst."], "search": "The learned potential PET-MAD relaxed 32 starts. Another learned potential relaxed the lowest again, with more starts. DFT relaxed 3 of the proposed structures.", "reaction": "F(g) → F*", "its_energy_eV": {"covered": {"rev-vdW-DF2": -5.53, "r²SCAN+rVV10": -5.27, "optB88-vdW": -5.6, "RPBE": -5.22, "range": "0.38 eV, 7% of their mean size (0.33 eV without RPBE)", "signs": "agree"}, "clean": {"rev-vdW-DF2": -4.53, "r²SCAN+rVV10": -4.27, "optB88-vdW": -4.59, "RPBE": -4.11}}, "rise_from_the_clean_face_eV": {"rev-vdW-DF2": -1.01, "r²SCAN+rVV10": -0.99, "optB88-vdW": -1.01, "RPBE": -1.1, "range": "0.11 eV, 11% of their mean size (0.02 eV without RPBE)", "signs": "agree"}, "in_rev-vdW-DF2": {"bonded": "F to 1 Al", "bonded_on_the_clean_face": "F to 1 Al", "bonds_to_the_slab_Å": {"F1–Al(l)": [1.68]}, "bader_charge_e": -0.89, "work_function_eV": {"the_layer_alone": 4.38, "with_it": 4.98}, "structure_Å": "F1 0.00 0.00 5.08; Al(l) -0.08 0.05 3.41"}, "notes_on_the_results": {"doubts": ["F* moves an atom of the slab or the layer by 0.99 Å, so it doesn't simply lie on the face as that was cut."]}, "run_times": ["a search for a fragment's layers with the learned potential PET-MAD (84 atoms): 885 s on 16 vCPUs (AMD EPYC).", "anneals by molecular dynamics, and relaxations with a learned potential, and not DFT (80 atoms): 128 s on one shared H100.", "relaxations with a learned potential, and not DFT, 2 runs (80 to 81 atoms): 1 to 5 s each on one shared H100.", "rev-vdW-DF2 relaxation of a slab in our DFT code, 7 runs (80 to 81 atoms): 44 to 143 s each on 16 vCPUs (AMD EPYC, Intel Xeon).", "rev-vdW-DF2 single point on a slab in our DFT code, with a search for lower electronic states, 4 runs (80 to 81 atoms): 15 to 579 s each on 16 vCPUs (AMD EPYC, Intel Xeon).", "a search for a fragment's poses with the learned potential PET-MAD (81 atoms): 50 s on 16 vCPUs (AMD EPYC).", "r²SCAN+rVV10 single point on a slab in our DFT code, with a search for lower electronic states, 2 runs (80 to 81 atoms): 114 to 334 s each on 16 vCPUs (AMD EPYC, Intel Xeon).", "optB88-vdW single point on a slab in our DFT code, with a search for lower electronic states, 2 runs (80 to 81 atoms): 30 to 36 s each on 16 vCPUs (AMD EPYC).", "RPBE single point on a slab in our DFT code, with a search for lower electronic states, 2 runs (80 to 81 atoms): 28 to 75 s each on 16 vCPUs (AMD EPYC, Intel Xeon).", "rev-vdW-DF2 force constants of an adsorbate by finite differences in our DFT code (81 atoms): 71 s on 16 vCPUs (AMD EPYC)."]}